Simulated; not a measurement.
{"formula": "MgSnSb2", "space_group": "I-42d", "property": "point defect", "of": {"defect": "Sn on Sb's site"}, "method": {"name": "HSE06 supercell at one k-point, with the atoms held where r²SCAN+rVV10 left them after a search in PBEsol, and corrected for its size", "program": "VASP 6.6.1, with our DFT code for the band gap and the permittivities, and pydefect 0.10.1 for the correction", "known_error": "This sort of defect wasn't checked systematically, but donors' levels deeper than 0.1 eV were 0.3 eV from measured ones on average, and anion vacancies' 0.5 eV."}, "notes": ["Charges from +1 to −1 were calculated, in a supercell of 48 atoms whose images lie 12.2 Å apart. There, at one mean-value k-point, away from Γ, VASP relaxed ten defect structures with PBEsol, and then, with r²SCAN+rVV10, the best at each charge that the defect held. A relaxation stops, often at its first step in the second functional, once it is predicted to gain under 4 meV more in the first or 8 meV in the second, and that gain is counted. One that runs out of steps may have up to 50 meV left. The size correction (after Kumagai and Oba) uses a static permittivity of 13.3 to 14.1 by axis.", "Only the nearest neighbours are listed, so longer bonds may be left out.", "The remaining notes are on the crystal's structure and ground state.", "Without spin–orbit coupling, a narrow gap in r²SCAN+rVV10 of a compound of Sb, Te, Hg or Tl can be too wide as well as too narrow.", "With spin–orbit coupling a gap in r²SCAN+rVV10 is usually too narrow, so it needn't be nearer the real one than the gap without."], "structure": {"cell": {"a": 6.538, "c": 12.842}, "sites": [["Mg", "4a", 0, 0, 0], ["Sn", "4b", 0, 0, 0.5], ["Sb", "8d", 0.249, 0.25, 0.125]], "relaxed_in": "r²SCAN+rVV10", "starting_structure": "a calculated one, made by putting other elements into a structure from the Materials Project or the Crystallography Open Database and relaxing it with the learned potential PET-OMat"}, "values": {"host_band_gap_eV": 1.02, "stable_charges": [0, -1], "transition_levels": [{"charges": "0/-1", "above_valence_band_eV": 0.43, "below_conduction_band_eV": 0.59}]}, "ground_state": {"method": "r²SCAN+rVV10", "program": "our DFT code", "energy_above_hull_meV_per_atom": 22, "magnetic_order": "none"}, "notes_on_the_results": {"notes": ["VASP then ran HSE06 on three of the defect's structures and on the perfect cell, with the atoms held. Those are the states that were stable in r²SCAN or might become so, and the hybrid hasn't tested any other charge. The valence-band top is the perfect cell's highest level, moved by r²SCAN's step from its k-point to the true top, and the gap of 1.0 eV is HSE06's by our DFT code. These values leave out spin–orbit coupling, which narrows the ground state's gap by 0.18 eV.", "As the Fermi level rises through the gap, the defect's charge goes from 0 to −1. (0/−1) lies 0.43 eV above the valence-band top and 0.59 eV below the conduction-band bottom. No positive state was found to be stable in the gap (though the crossing (+1/0) lies only 0.12 eV inside the valence band).", "Counting from the valence-band top, the study from r²SCAN+rVV10's energies, in the same gap, has (0/−1) at 0.39 eV.", "At a charge of −1, it has 2 Mg at 2.77 Å and 2 Sn at 2.80 Å, where Sb had 2 Mg at 2.81 Å and 2 Sn at 2.82 Å. At a charge of 0, with one unpaired electron and 50% of the atoms' spin on one Sn, it has 2 Sn at 2.82 Å and 2 Mg at 2.82 to 2.89 Å, where Sb had 2 Mg at 2.81 Å and 2 Sn at 2.82 Å."]}, "run_times": {"this_property": ["Our DFT code, r²SCAN single point, 2 runs (8 atoms): 6 s (32 k-points) and 10 s (147 k-points) on 4 vCPUs.", "Our DFT code, r²SCAN single point with band energies, 3 runs (8 atoms, 75 k-points): from 5 s (bands at 4 k-points) to 23 s (bands at 61 k-points) on 4 vCPUs, summing to 37 s.", "Our DFT code, HSE06 single point with band energies (8 atoms, 75 k-points, bands at 2 k-points): 45 s on 16 vCPUs (AMD EPYC).", "Our DFT code, r²SCAN DFPT Γ-point phonons, permittivity and Born charges with their ground state (8 atoms, 75 k-points, further k-points of its own for the field's response): 1.9 min on 4 vCPUs (AMD EPYC 9R45).", "pydefect, finite-size charge corrections, 12 runs: 2 to 3 s each on 4 vCPUs, summing to 27 s.", "Its runs, timed or not, include those on the perfect crystal, and the semilocal search for the defect's structures."]}}